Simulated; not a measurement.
{"formula": "La3Fe2Si4", "space_group": "C2/m", "property": "electric field gradients and quadrupole couplings", "method": {"name": "r²SCAN", "program": "dft", "known_error": "In our tests on 74 crystals, none a known magnet or with a U, 83 quadrupole couplings lay typically 10% from the measured ones, but small ones can be far off, and in four salts with nearly degenerate d orbitals Fe's Mössbauer splittings were mostly 1.6 to 3 times too large."}, "notes": ["The gradients are for atoms at rest. Vzz is the tensor's principal value of largest size. A coupling is the size of eQVzz/h, for the isotope's tabulated quadrupole moment Q (Stone, IAEA, INDC(NDS)-0833, 2021). A site's number counts its element's sites in the structure's order.", "The gradients are those of the magnetic state, whose order, uneven filling of the orbitals or slight distortion can give a site a gradient or an asymmetry that the structure's symmetry forbids. Where it makes a site's atoms differ, the largest is given. An NQR line leaves out the hyperfine field of that order, which would split it.", "The remaining notes are on the crystal's structure and ground state.", "r²SCAN puts the magnetic metals Cr, Fe and Co too low in energy beside many of their compounds, so one that has been made can seem unstable, most of all where that element is among its competing phases.", "r²SCAN can give a metal moments that are too large, or that the real one lacks, and can choose the wrong order."], "caution": "Some of these results are doubtful; see the notes after them.", "values": {"sites": {"La1": {"Vzz_1e21_V_per_m2": -5.33, "asymmetry": 0.58, "Vzz_axis": "at 24° to its shortest bond (to Si)", "isotope": "139La", "quadrupole_coupling_size_MHz": 26.6, "highest_NQR_line_MHz": 5.49}, "La2": {"Vzz_1e21_V_per_m2": 17.3, "asymmetry": 0.01, "Vzz_axis": "towards a neighbouring La", "isotope": "139La", "quadrupole_coupling_size_MHz": 85.9, "highest_NQR_line_MHz": 18.4}, "Fe": {"Vzz_1e21_V_per_m2": -2.36, "asymmetry": 0.47}, "Si1": {"Vzz_1e21_V_per_m2": 2.2, "asymmetry": 0.37}, "Si2": {"Vzz_1e21_V_per_m2": -4.2, "asymmetry": 0.67}}}, "structure": {"cell": {"a": 11.708, "b": 4.122, "c": 8.369, "beta": 109.48}, "sites": [["La", "2a", 0, 0, 0], ["La", "4i", 0.3915, 0, 0.3173], ["Fe", "4i", 0.2971, 0, 0.6471], ["Si", "4i", 0.1224, 0, 0.399], ["Si", "4i", 0.2774, 0, 0.9288]], "relaxed_in": "r²SCAN", "starting_structure": "a guess, made by putting other elements into a structure that a learned potential had relaxed, and scaling its cell"}, "ground_state": {"method": "r²SCAN", "program": "dft", "energy_above_hull_meV_per_atom": 78, "magnetic_order": "antiferromagnetic"}, "notes_on_the_results": {"notes": ["At Fe, Si1 and Si2, a coarser mesh of k-points may change the gradient by up to a quarter, or by 0.04 × 10²¹ V/m² where it is small."]}, "run_times": {"this_property": ["r²SCAN single point with electric field gradients, 2 runs (18 atoms, spin-polarised): 81 s (240 k-points) and 2.3 min (480 k-points) on 16 vCPUs (AMD EPYC)."]}}